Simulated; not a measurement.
{"formula": "Ca5In2N4", "space_group": "Cmce", "property": "relaxed structure and formation energy", "method": {"name": "r²SCAN", "program": "dft", "known_error": "On compounds other than oxides and halides in our tests, it missed measured formation enthalpies by 0.06 eV per atom and volumes by 1.6% on average. Its competing phases and elements may have used any of our builds. Put on one zero, their energies agreed within 0.13 meV per atom in nine of ten, but about one magnetic run in fifty ended in another state."}, "notes": ["A learned potential took the relaxation's first steps, and DFT finished it. No distortion of lower symmetry was looked for, except any that an order of spins or orbitals brings, so the crystal may be unstable against one.", "The states at the Fermi level are averaged over about 0.1 eV.", "A label such as Ca1 counts that element's sites, in the structure's order.", "The formation energy is relative to fcc Ca, tetragonal In and N₂ molecules.", "Our list of phases has no other structure of this formula, so none was compared."], "structure": {"cell": {"a": 4.876, "b": 11.561, "c": 14.76}, "sites": [["Ca", "4a", 0, 0, 0], ["Ca", "8f", 0, 0.1263, 0.326], ["Ca", "8f", 0, 0.2309, 0.5753], ["In", "8f", 0, 0.0919, 0.8043], ["N", "8f", 0, 0.0913, 0.1543], ["N", "8f", 0, 0.1944, 0.926]], "relaxed_in": "r²SCAN", "before_relaxation": {"source": "a guess, made by putting other elements into another crystal's structure, and relaxing or resizing it with learned potentials", "space_group": "Cmce", "cell": {"a": 4.912, "b": 11.6, "c": 14.723}, "sites": [["Ca", "4a", 0, 0, 0], ["Ca", "8f", 0, 0.1288, 0.324], ["Ca", "8f", 0, 0.2308, 0.5764], ["In", "8f", 0, 0.0905, 0.8035], ["N", "8f", 0, 0.0928, 0.1544], ["N", "8f", 0, 0.1932, 0.926]]}}, "values": {"formation_energy_eV_per_atom": -0.835, "energy_above_hull_meV_per_atom": 8, "cohesive_energy_eV_per_atom": 3.96, "band_gap_eV": 0.0, "states_at_fermi_level_per_eV_per_atom": 0.17, "unenhanced_sommerfeld_coefficient_mJ_per_K2_per_mol_of_atoms": 0.41, "density_g_per_cm3": 3.88, "volume_Å3_per_atom": 18.91, "magnetic_order": "antiferromagnetic", "kind_of_order_is_decided_in_this_method": false, "net_moment_μB_per_formula_unit": 0.0, "dimensions_of_bonding": 3, "is_polar": false, "nearest_neighbours_Å": {"In–N": 2.15, "Ca–N": 2.36}, "neighbours": {"Ca1": "4 N (2 at 2.50 and 2 at 2.51 Å) [CaN₄ square]", "Ca2": "4 N (2 at 2.49, 1 at 2.54 and 1 at 2.57 Å) [CaN₄, with angles of 94, 95, 135 and 157°]", "Ca3": "4 N (1 at 2.36, 1 at 2.37 and 2 at 2.47 Å) [CaN₄, with angles of 93, 98, 99 and 160°]", "In": "2 N at 2.15 and 2.20 Å (107° apart) and 2 In at 2.92 Å", "N1": "1 In at 2.20 Å and 5 Ca at 2.36 to 2.57 Å", "N2": "1 In at 2.15 Å and 5 Ca at 2.37 to 2.54 Å"}, "shortest_distances_of_other_pairs_Å": {"Ca–In": 3.08, "Ca–Ca": 3.29}, "lowest_mixture_of_other_formulas": [{"formula": "CaInN", "space_group": "Cmcm", "share_of_atoms": 0.545, "formation_energy_eV_per_atom": -0.752, "structure_is_from": "our own calculations"}, {"formula": "Ca3N2", "space_group": "Ia-3", "share_of_atoms": 0.455, "formation_energy_eV_per_atom": -0.953, "structure_is_from": "the Materials Project"}], "energy_above_that_mixture_meV_per_atom": 8}, "notes_on_the_results": {"notes": ["The hull is built from a list of measured and predicted phases of these elements, in the same method. Most of those were relaxed by a learned potential and then loosely by DFT, which in a few left the potential's cell as it was. Unlike the crystal, the competing phases and elements weren't searched for opposed orders of spins that no one atom holds, which could lower some of them.", "The relaxed crystal is itself among the listed phases, one built by analogy with a form of Ca₅Ga₂N₄.", "The magnetic order is undecided, since the lowest states are too close to rank with confidence. Each spin is spread over several atoms or lies between them. The spin density's absolute value adds up to 0.56 μB per formula unit, and the moments within atomic spheres, without their signs, to 0.11. The state that counts as parallel spins has a net moment of 0.58 μB per formula unit. DFT often gives a metal weak moments that the real one lacks, so this one's may not be real.", "Another opposed order of its spins, which wasn't relaxed, may lie as low, and would have somewhat different moments and bands."]}, "run_times": {"relaxation_and_ground_state": ["The learned potential PET-MAD, first guess at the structure, which DFT may not use (22 atoms): 11 s on 4 vCPUs (AMD EPYC).", "r²SCAN single point, 17 runs: from 24 s (22 atoms, 96 k-points, light settings) to 12 min (44 atoms, 120 k-points, spin-polarised) on 4 vCPUs, summing to 43 min.", "r²SCAN single point, 11 runs: from 16 s (22 atoms, 96 k-points, spin-polarised, light settings) to 4.7 min (44 atoms, 320 k-points, spin-polarised) on 16 vCPUs, summing to 20 min.", "r²SCAN relaxation, 2 runs (22 atoms, 96 k-points): 18 s (4 steps) and 27 s (spin-polarised, 5 steps) on 16 vCPUs (AMD EPYC).", "r²SCAN single point with band energies (44 atoms, 120 k-points, bands at 66 k-points, spin-polarised): 7.0 min on 16 vCPUs (Intel Xeon).", "Together these used 10 vCPU-hours."]}}